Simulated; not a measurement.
{"formula": "Ce3PtIn11", "space_group": "P4/mmm", "property": "altermagnetism and spin splitting", "method": {"name": "r²SCAN", "program": "dft", "known_error": "Its classing of a given order agreed with a second analysis for all 137 antiferromagnets in our tests, so it is as sure as the calculated order and structure."}, "notes": ["These values belong to the calculated collinear order, which may well not be the real one, and another order would have others.", "The values leave out spin–orbit coupling.", "The remaining notes are on the crystal's structure and ground state.", "r²SCAN leaves the 4f electron of trivalent Ce at the Fermi level, which can make an insulator a metal. A partly filled 4f shell has several states in r²SCAN, and a calculation can end in one that is up to 0.1 eV per atom above the lowest.", "r²SCAN can give a metal moments that are too large, or that the real one lacks, and can choose the wrong order."], "caution": "The crystal's structure or ground state is in some doubt; see the notes after the results.", "structure": {"cell": {"a": 4.719, "c": 16.9}, "sites": [["Ce", "1a", 0, 0, 0], ["Ce", "2g", 0, 0, 0.2776], ["Pt", "1b", 0, 0, 0.5], ["In", "1c", 0.5, 0.5, 0], ["In", "2h", 0.5, 0.5, 0.2784], ["In", "4i", 0, 0.5, 0.1381], ["In", "4i", 0, 0.5, 0.411]], "relaxed_in": "r²SCAN", "starting_structure": "a calculated one from the Open Quantum Materials Database"}, "values": {"is_altermagnet": false, "largest_spin_moment_within_a_sphere_μB": 0.99}, "ground_state": {"method": "r²SCAN", "program": "dft", "energy_above_hull_meV_per_atom": 0, "magnetic_order": "antiferromagnetic"}, "notes_on_the_results": {"notes": ["In the calculated order, spins are parallel out to 4.69 Å, and opposed in all of the Ce1–Ce1 pairs at 4.72 Å and in all of the Ce2–Ce2 pairs at 4.72 Å. An element's sites are numbered as they come in the structure. The real crystal's pattern can be another.", "It isn't an altermagnet, since a translation takes one spin's atoms to the other's, which makes the two spins' bands the same at every k-point. None of the orders that were searched is one.", "The remaining notes are on the crystal's structure and ground state.", "A further run with spin–orbit coupling ended with markedly other moments than the ground state's, which may or may not be the coupling's doing."]}}